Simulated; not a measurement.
{"formula": "BaLaPd4Sn2", "space_group": "P-6m2", "property": "surface energy and work function", "of": {"face": "(1 0 -1 1)", "terminations": ["Pd, with Pd at 0.85 Å beneath it as cut", "Sn, with Pd at 1.06 Å beneath it as cut"]}, "method": {"name": "r²SCAN on a slab", "program": "dft", "known_error": "In our r²SCAN tests, work functions were 0.2 eV too low on average and up to 0.7 (37 faces of 16 crystals), and five elements' mean surface energies within 21% of measurement; compounds' are untested."}, "notes": ["The surface stress is rough: in our test on one face of a metal, it went from 0.8 to 1.9 N/m with the mesh and the thickness.", "The cut isn't flat, but goes round some atoms.", "The cut breaks 11.6 Pd–Sn (2.72 to 2.74 Å), 7.7 Ba–Pd (3.35 to 3.50 Å), 5.8 Ba–Sn (3.84 Å), 3.9 La–Pd (3.26 Å), 3.9 La–Sn (3.63 Å) and 3.9 Pd–Pd (2.89 Å) bonds per nm², for the two new faces together.", "The slab's two sides differ, so its energy and stress are their means, and any pair of numbers is in the order of the terminations.", "The slab is bare and stoichiometric. A learned potential (PET-OMat) chose its cut and starting positions, from which r²SCAN relaxed it, with its middle held. A reconstruction may have been missed, and no other thickness was tried.", "The values leave out spin–orbit coupling."], "structure": {"cell": {"a": 4.636, "c": 10.417}, "sites": [["Ba", "1a", 0, 0, 0], ["La", "1d", "1/3", "2/3", 0.5], ["Pd", "2g", 0, 0, 0.3218], ["Pd", "2h", "1/3", "2/3", 0.216], ["Sn", "2i", "2/3", "1/3", 0.2648]], "relaxed_in": "r²SCAN", "starting_structure": "a calculated one from the Open Quantum Materials Database", "slab": {"atoms": 24, "thickness_A": 11.2, "surface_cell": {"a": 4.64, "b": 11.4, "gamma": 78.3}}}, "values": {"mean_surface_energy_J_per_m2": 0.99, "work_function_eV": [3.92, 3.75], "mean_tensile_surface_stress_averaged_over_directions_N_per_m": 0.7, "outer_atoms_move_out_from_slab_middle_A": [{"Pd": -0.48}, {"Sn": -0.22}]}, "ground_state": {"method": "r²SCAN", "program": "dft", "energy_above_hull_meV_per_atom": 38, "magnetic_order": "none"}, "notes_on_the_results": {"notes": ["Relaxing forms new Pd–Pd bonds of 2.80 Å in place of severed ones.", "Another cut of this face gives 0.98 J/m², as the mean of its two sides."]}, "run_times": {"this_property": ["The learned potential PET-OMat, first guess at the structure, which DFT may not use (8 atoms): 15 s on 4 vCPUs (AMD EPYC).", "The learned potential PET-OMat, screening and relaxations of candidate slabs, 3 runs (at most 112 atoms): from 49 s (1 face) to 4.0 min (12 faces) on 16 vCPUs (AMD EPYC), summing to 5.9 min.", "r²SCAN relaxation in a fixed cell, 6 runs (cell with vacuum): from 17 s (16 atoms, 64 k-points, 5 steps) to 4.1 min (48 atoms, 16 k-points, 5 steps) on 16 vCPUs, summing to 9.0 min.", "r²SCAN single point, 8 runs: from 14 s (16 atoms, 144 k-points, cell with vacuum) to 90 s (48 atoms, 36 k-points, cell with vacuum) on 16 vCPUs (AMD EPYC), summing to 6.8 min.", "r²SCAN single point, 3 runs (8 atoms): from 48 s (1,008 k-points) to 4.9 min (1,080 k-points) on 4 vCPUs (Intel Xeon), summing to 9.4 min.", "Together these used 6.4 vCPU-hours.", "These runs were for 6 cuts of its faces together."]}}